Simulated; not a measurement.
{"formula": "Hf6Co7Ga16", "space_group": "Fm-3m", "property": "Bader charges", "method": {"name": "r²SCAN, with Bader's analysis of the density", "program": "our DFT code", "known_error": "In our tests on over 100 crystals, our DFT code's and VASP's mean charges of an element differed by 0.01 e in the median, and by about 0.3 e at most, in perchlorates, where our DFT code's match a calculation with all the electrons."}, "notes": ["Sites are numbered by element in the order of the structure's list, and are given only where an element's atoms differ by 0.05 e or more.", "A Bader charge is not an oxidation state: in a salt it's usually smaller, and in an alloy it also counts how the atoms share the space.", "Our own script averages the atoms' charges, and gives any maximum of the density on a bond between two like atoms of a non-metal or metalloid to those atoms.", "Electrons between the atoms, as in an electride, count as an atom's unless the density has a maximum there.", "The values leave out spin–orbit coupling.", "The remaining notes are on the crystal's structure and ground state.", "r²SCAN puts the magnetic metals Cr, Fe and Co too low in energy beside many of their compounds, so one that has been made can seem unstable, most of all where that element is among its competing phases.", "r²SCAN can give a metal moments that are too large, or that the real one lacks, and can choose the wrong order."], "values": {"mean_charges_e": {"Hf": 1.38, "Co": -0.63, "Ga": -0.24}, "charges_of_unlike_sites_e": {"Co1": -0.54, "Co2": -0.64, "Ga1": -0.03, "Ga2": -0.45}, "mean_basin_volumes_Å3": {"Hf": 15.0, "Co": 13.7, "Ga": 14.8}}, "structure": {"cell": {"a": 11.92}, "sites": [["Hf", "24e", 0.3011, 0, 0], ["Co", "4a", 0, 0, 0], ["Co", "24d", 0, 0.25, 0.25], ["Ga", "32f", 0.1211, 0.1211, 0.1211], ["Ga", "32f", 0.3402, 0.3402, 0.3402]], "relaxed_in": "r²SCAN", "starting_structure": "a calculated one from the Materials Project"}, "ground_state": {"method": "r²SCAN", "program": "our DFT code", "energy_above_hull_meV_per_atom": 60, "magnetic_order": "ferrimagnetic"}, "run_times": {"this_property": ["Our DFT code, r²SCAN single point with Bader charges (29 atoms, 6×6×6 k-mesh, spin-polarised): 81 s on 16 vCPUs (AMD EPYC)."]}}